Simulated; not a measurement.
{"formula": "LaRh2Sn2", "space_group": "P4/nmm", "property": "orbital make-up of the electronic states", "method": {"name": "r²SCAN, with Löwdin's projections of the states", "program": "our DFT code", "known_error": "In our tests on 61 crystals, our DFT code and VASP agreed within 0.05 eV on a centre and 1 point on a share nine times in ten, but another choice of orbitals often changes a share by 10 to 60% of itself, and typically moves a centre by 0.1 eV, or by 0.3 for an early metal's d and 0.7 for a metal's p."}, "notes": ["Our DFT code projects the states on free atoms' orbitals, made orthogonal by Löwdin's method, and our own script averages over energy, so counts and shares are approximate.", "A shell's centre is the mean energy of the middle 80% of its filled states, over all its element's atoms, and its marks are the means around their 10% and 90% points. Its count includes its share of the bonds, so a formally empty shell has one too.", "Energies are from the Fermi level, and states are counted down to −12 eV, or −17 for La 5d, Sn 5s and Sn 5p. A shell may have gaps between its marks, so its centre is a mean and needn't be a level. Weight in a distant band can pull a mark far out, and the centre too.", "Densities of states are of both spins, and are converged to about 5%, except beside narrow peaks and in dips. Those at the Fermi level are averaged over about 0.1 eV, so beside a steep edge they take in its tail.", "The rest of the states lies in shells that aren't named, such as most elements' outer s, or in no orbital, as between the atoms. Most metals' empty p shells aren't projected on, so their neighbours' counts and shares take in part of that weight.", "The d shell of La is wide enough to take in part of the neighbours' states, so its weight in the filled states and at the Fermi level can be too high.", "The f shell of La is empty in the free atom, so its count is mixed in from other states, and its weight in the filled states and at the Fermi level depends much on the projection.", "These states are calculated without spin–orbit coupling, which would split Sn 5p."], "values": {"filled_shells": {"La 5d": {"electrons_per_atom": 2.0, "centre_eV": -2.34, "lower_mark_eV": -6.7, "upper_mark_eV": -0.3}, "La 4f": {"electrons_per_atom": 0.2, "centre_eV": -1.64, "lower_mark_eV": -4.3, "upper_mark_eV": -0.2}, "Rh 4d": {"electrons_per_atom": 8.5, "centre_eV": -2.43, "lower_mark_eV": -4.0, "upper_mark_eV": -1.2}, "Sn 5s": {"electrons_per_atom": 1.3, "centre_eV": -7.88, "lower_mark_eV": -9.3, "upper_mark_eV": -3.8}, "Sn 5p": {"electrons_per_atom": 2.6, "centre_eV": -3.05, "lower_mark_eV": -5.4, "upper_mark_eV": -0.6}}, "states_at_the_fermi_level_per_eV_per_atom": 0.63, "mean_states_per_eV_per_atom_in_ranges_from_the_fermi_level": {"−1.5 to 0 eV": 0.62, "−0.3 to 0 eV": 0.61, "0 to 0.3 eV": 0.64, "0 to 1.5 eV": 0.53}, "shares_at_the_fermi_level_percent": {"Rh 4d": 35, "Sn 5p": 28, "La 5d": 25, "Sn 5s": 3, "La 4f": 3, "the rest": 6}, "states_at_the_fermi_level_per_eV_per_atom_of_its_element": {"La 5d": 0.79, "La 4f": 0.09, "Rh 4d": 0.55, "Sn 5s": 0.048, "Sn 5p": 0.43}}, "structure": {"origin_choice": 2, "cell": {"a": 4.511, "c": 10.726}, "sites": [["La", "2c", 0.25, 0.25, 0.2497], ["Rh", "2a", 0.75, 0.25, 0], ["Rh", "2c", 0.25, 0.25, 0.6313], ["Sn", "2b", 0.75, 0.25, 0.5], ["Sn", "2c", 0.25, 0.25, 0.8727]], "relaxed_in": "r²SCAN", "starting_structure": "a calculated one from the Open Quantum Materials Database"}, "ground_state": {"method": "r²SCAN", "program": "our DFT code", "energy_above_hull_meV_per_atom": 0, "magnetic_order": "none"}, "notes_on_the_results": {"notes": ["Within 1.5 eV of the Fermi level the density of states, per eV and atom and averaged over about 0.1 eV, is highest (1.00) at the lower end of that range. Within 1.5 eV of the Fermi level it is lowest (0.37) at +0.95 eV."]}, "run_times": {"this_property": ["Our DFT code, r²SCAN single point with density of states (10 atoms, 256 k-points, 1,350-point k-mesh for the density of states): 20 s on 16 vCPUs (AMD EPYC)."]}}